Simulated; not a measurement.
{"formula": "In3GaSb4", "space_group": "P-43m", "property": "phonon spectrum", "method": {"name": "harmonic phonons by finite displacements in r²SCAN+rVV10", "program": "The DFT code for the forces and phonopy 4.13 for the interpolation, with our own scripts for the force constants and sums", "known_error": "In our tests of r²SCAN on insulators without moments, the highest optical frequency at Γ, without any longitudinal shift, was typically 1.3% from the measured one (91 crystals) and the entropy at 298 K 1.2% (62), with nine in ten within about 6 and 4%, but one soft polar mode was 30% too low."}, "notes": ["The force constants are from frozen waves at 4 distinct wavevectors, on a superlattice that is at least 12 Å across.", "The band gap in r²SCAN+rVV10 is too small for Born charges, so the LO–TO splitting is left out near Γ, and the top of each band of modes may be too low. So may the highest frequency, and any gap between the bands may be too wide or not be real.", "The sums over the modes are given whether or not the crystal survives to each temperature, and leave out anharmonicity and thermal expansion.", "An instability between the calculated wavevectors could be missed, as could a weak one to a uniform strain.", "The Debye temperature is that of a Debye spectrum with the same mean frequency, and can lie far from the usual one, which rests on the sound waves.", "The dispersion's lines are in the reciprocal axes of the conventional cell, and run from Γ up to the wave that doubles the primitive cell. A point with * is interpolated, which is least sure for the lowest branches, and can make a real mode imaginary. Without the LO–TO splitting, its longitudinal modes may be too low at ζ = 0, and any interpolated point is less sure.", "The values leave out spin–orbit coupling.", "The remaining notes are on the crystal's structure and ground state.", "With spin–orbit coupling a gap in r²SCAN+rVV10 is usually too narrow, so it needn't be nearer the real one than the gap without."], "caution": "Some of these results are doubtful; see the notes after them.", "structure": {"cell": {"a": 6.418}, "sites": [["In", "3c", 0, 0.5, 0.5], ["Ga", "1a", 0, 0, 0], ["Sb", "4e", 0.2409, 0.2409, 0.2409]], "relaxed_in": "r²SCAN+rVV10", "starting_structure": "an ordered model of a disordered alloy, made by putting other elements into a structure from the Materials Project or the Crystallography Open Database and relaxing it with the learned potential PET-OMat"}, "values": {"has_imaginary_modes": false, "highest_frequency_cm-1": 205, "optical_frequencies_at_gamma_cm-1": [39, 39, 39, 45, 45, 45, 145, 151, 151, 162, 162, 162, 176, 176, 176, 179, 179, 179, 198, 198, 198], "frequencies_at_zone_boundary_cm-1": {"R": [33, 33, 34, 34, 34, 37, 37, 37, 129, 138, 138, 138, 160, 168, 168, 168, 177, 177, 181, 181, 181, 198, 198, 198], "X": [39, 39, 43, 43, 56, 60, 65, 65, 86, 91, 133, 135, 144, 144, 174, 174, 179, 179, 181, 186, 186, 192, 192, 205], "M": [41, 42, 44, 44, 59, 62, 62, 64, 102, 110, 110, 113, 159, 163, 167, 167, 172, 179, 184, 186, 186, 192, 192, 203]}, "dispersion_cm-1": {"(ζ, 0, 0)": {"ζ = 0": [0, 0, 0, 39, 39, 39, 45, 45, 45, 145, 151, 151, 162, 162, 162, 176, 176, 176, 179, 179, 179, 198, 198, 198], "ζ = 1/8*": [13, 13, 24, 41, 41, 41, 47, 47, 47, 138, 145, 148, 159, 159, 169, 176, 176, 178, 179, 179, 180, 197, 197, 199], "ζ = 1/4*": [25, 25, 43, 43, 46, 47, 53, 54, 54, 124, 140, 142, 153, 153, 175, 175, 176, 179, 179, 181, 183, 195, 195, 202], "ζ = 3/8*": [34, 34, 44, 44, 53, 57, 62, 62, 69, 107, 135, 137, 147, 147, 175, 175, 179, 179, 180, 184, 185, 192, 192, 204], "ζ = 1/2": [39, 39, 43, 43, 56, 60, 65, 65, 86, 91, 133, 135, 144, 144, 174, 174, 179, 179, 181, 186, 186, 192, 192, 205]}, "(ζ, ζ, 0)": {"ζ = 0": [0, 0, 0, 39, 39, 39, 45, 45, 45, 145, 151, 151, 162, 162, 162, 176, 176, 176, 179, 179, 179, 198, 198, 198], "ζ = 1/8*": [17, 19, 34, 41, 43, 44, 47, 49, 51, 135, 139, 145, 157, 164, 167, 176, 176, 178, 179, 180, 181, 196, 197, 198], "ζ = 1/4*": [30, 38, 45, 49, 50, 52, 57, 60, 66, 118, 123, 136, 151, 164, 169, 174, 177, 179, 180, 182, 185, 194, 196, 199], "ζ = 3/8*": [38, 45, 47, 48, 53, 59, 60, 65, 88, 109, 112, 125, 153, 162, 168, 173, 174, 179, 182, 185, 186, 193, 193, 202], "ζ = 1/2": [41, 42, 44, 44, 59, 62, 62, 64, 102, 110, 110, 113, 159, 163, 167, 167, 172, 179, 184, 186, 186, 192, 192, 203]}, "(ζ, ζ, ζ)": {"ζ = 0": [0, 0, 0, 39, 39, 39, 45, 45, 45, 145, 151, 151, 162, 162, 162, 176, 176, 176, 179, 179, 179, 198, 198, 198], "ζ = 1/8*": [21, 21, 41, 42, 44, 44, 50, 50, 54, 133, 137, 137, 161, 165, 165, 176, 176, 178, 179, 182, 182, 197, 197, 198], "ζ = 1/4*": [33, 33, 41, 45, 45, 58, 58, 62, 83, 118, 125, 125, 160, 164, 164, 176, 176, 178, 179, 184, 184, 195, 195, 199], "ζ = 3/8*": [35, 35, 37, 40, 40, 46, 46, 49, 116, 126, 131, 131, 160, 165, 165, 174, 177, 177, 179, 183, 183, 197, 197, 199], "ζ = 1/2": [33, 33, 34, 34, 34, 37, 37, 37, 129, 138, 138, 138, 160, 168, 168, 168, 177, 177, 181, 181, 181, 198, 198, 198]}}, "density_of_states": {"bin_width_cm-1": 20, "percent_of_modes": [0, 7, 22, 5, 2, 5, 8, 6, 21, 20, 3]}, "mean_frequency_cm-1": 124, "mean_frequency_by_element_cm-1": {"In": 116, "Ga": 152, "Sb": 124}, "debye_temperature_of_the_mean_frequency_K": 238, "widest_gap_cm-1": 0, "zero_point_energy_meV_per_atom": 23.1, "vibrational_free_energy_meV_per_atom": {"50 K": 22, "100 K": 15, "200 K": -12, "298 K": -51, "600 K": -213, "1000 K": -488}, "vibrational_entropy_J_per_K_mol_atoms": {"50 K": 7.9, "100 K": 18.2, "200 K": 32.9, "298 K": 42.3, "600 K": 59.4, "1000 K": 72.1}, "isochoric_heat_capacity_J_per_K_mol_atoms": {"50 K": 10.9, "100 K": 18.7, "200 K": 23.0, "298 K": 24.0, "600 K": 24.7, "1000 K": 24.9}, "isochoric_specific_heat_at_298_K_J_per_g_K": 0.213, "mean_on_site_force_constant_N_per_m": {"In": 115, "Ga": 111, "Sb": 135}, "rms_displacement_along_one_axis_at_298_K_Å": {"In": 0.122, "Ga": 0.118, "Sb": 0.111}, "rms_displacement_along_one_axis_at_0_K_Å": {"In": 0.043, "Ga": 0.047, "Sb": 0.04}}, "ground_state": {"method": "r²SCAN+rVV10", "program": "dft", "energy_above_hull_meV_per_atom": 12, "magnetic_order": "none"}, "notes_on_the_results": {"notes": ["With so small a gap the electrons are smeared by 0.15 eV, as a metal's are, which can put some of them across it.", "The zone's boundary is listed only where a wave doubles the cell. The softest mode there has 54% of its kinetic energy on In and 46% on Sb. In moves furthest.", "The spectrum has no gap wider than 6 cm⁻¹.", "The remaining notes are on the crystal's structure and ground state.", "Another structure of this formula, one from Alexandria in space group I-42m, lies 7 meV per atom below the crystal.", "In r²SCAN+rVV10, a gap as narrow as this crystal's is often half the real one, or less."]}, "run_times": {"this_property": ["r²SCAN+rVV10 single point (8 atoms, 432 k-points): 24 s on 4 vCPUs (AMD EPYC).", "r²SCAN+rVV10 single point, 14 runs: from 24 s (8 atoms, 432 k-points) to 62 s (16 atoms, 216 k-points) on 16 vCPUs (AMD EPYC), summing to 11 min.", "phonopy, phonon spectrum and thermal properties from given force constants (8 atoms): 2 s on 4 vCPUs (AMD EPYC).", "phonopy, phonon density of states from given force constants (8 atoms): 1 s on 4 vCPUs (Intel Xeon).", "phonopy, phonon dispersion from given force constants (8 atoms): 1 s on 4 vCPUs (Intel Xeon).", "Together these used 2.9 vCPU-hours."]}}